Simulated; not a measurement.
{"formula": "NaNiPaSe3", "space_group": "Cmcm", "property": "orbital make-up of the electronic states", "method": {"name": "r²SCAN, with Löwdin's projections of the states", "program": "our DFT code", "known_error": "In our tests on 61 crystals, our DFT code and VASP agreed within 0.05 eV on a centre and 1 point on a share nine times in ten, but another choice of orbitals often changes a share by 10 to 60% of itself, and typically moves a centre by 0.1 eV, or by 0.3 for an early metal's d and 0.7 for a metal's p."}, "notes": ["Our DFT code projects the states on free atoms' orbitals, made orthogonal by Löwdin's method, and our own script averages over energy, so counts and shares are approximate.", "A shell's centre is the mean energy of the middle 80% of its filled states, over all its element's atoms, and its marks are the means around their 10% and 90% points. Its count includes its share of the bonds, so a formally empty shell has one too.", "Energies are from the valence-band top, and states are counted down to −12 eV, or −17 for Pa 6d and Se 4p. A shell may have gaps between its marks, so its centre is a mean and needn't be a level. Weight in a distant band can pull a mark far out, and the centre too.", "In reality the 5f states of Pa are much changed by spin–orbit coupling and by correlation, which are left out, so their figures are only a rough guide.", "The shares of the highest filled and the lowest empty state are means over any states that are degenerate with them. Those within 0.3 eV can differ, since a flatter band nearby can outweigh that state.", "The rest of the states lies in shells that aren't named, such as most elements' outer s, or in no orbital, as between the atoms. Most metals' empty p shells aren't projected on, so their neighbours' counts and shares take in part of that weight.", "The d shell of Pa is wide enough to take in part of the neighbours' states, so its weight in the filled states can be too high.", "These states are calculated without spin–orbit coupling, which would split Se 4p.", "The remaining notes are on the crystal's structure and ground state.", "Few compounds of Pa have been made, so a missing competing phase is likelier than usual.", "With spin–orbit coupling a gap in r²SCAN is usually too narrow, so it needn't be nearer the real one than the gap without."], "values": {"filled_shells": {"Ni 3d": {"electrons_per_atom": 8.9, "centre_eV": -1.23, "lower_mark_eV": -3.4, "upper_mark_eV": -0.4}, "Pa 6d": {"electrons_per_atom": 2.9, "centre_eV": null, "lower_mark_eV": null, "upper_mark_eV": -1.0}, "Pa 5f": {"electrons_per_atom": 1.7, "centre_eV": -1.63, "lower_mark_eV": -3.8, "upper_mark_eV": -0.4}, "Se 4p": {"electrons_per_atom": 4.5, "centre_eV": -3.56, "lower_mark_eV": -5.0, "upper_mark_eV": -1.8}}, "shares_within_0.3_eV_of_the_valence_band_top_percent": {"Ni 3d": 64, "Pa 5f": 15, "Se 4p": 14, "Pa 6d": 4, "the rest": 2}, "shares_within_0.3_eV_of_the_conduction_band_bottom_percent": {"Pa 5f": 86, "Pa 6d": 5, "Ni 3d": 5, "Se 4p": 2, "the rest": 2}, "shares_of_the_highest_filled_state_percent": {"Ni 3d": 53, "Pa 5f": 31, "Se 4p": 14, "the rest": 2}, "shares_of_the_lowest_empty_state_percent": {"Pa 5f": 97, "Ni 3d": 1, "the rest": 1}}, "structure": {"cell": {"a": 3.96, "b": 13.62, "c": 10.326}, "sites": [["Na", "4c", 0, 0.2477, 0.25], ["Ni", "4c", 0, 0.5227, 0.25], ["Pa", "4a", 0, 0, 0], ["Se", "4c", 0, 0.9203, 0.25], ["Se", "8f", 0, 0.3645, 0.5745]], "relaxed_in": "r²SCAN", "starting_structure": "a calculated one from the Alexandria database"}, "ground_state": {"method": "r²SCAN", "program": "our DFT code", "energy_above_hull_meV_per_atom": 0, "magnetic_order": "none"}, "notes_on_the_results": {"notes": ["Part of Pa 6d lies far down, among the s bands, which pull its lower mark down to −13.2 eV, and can pull its centre too, which comes out at −4.56 eV, so neither is given as a value.", "The remaining notes are on the crystal's structure and ground state.", "At its size, the gap in r²SCAN is typically 20 to 40% too narrow, by our tests, and can be under half the real one."]}, "run_times": {"this_property": ["Our DFT code, r²SCAN single point with density of states (12 atoms, 192 k-points, 1,350-point k-mesh for the density of states): 60 s on 16 vCPUs (Intel Xeon)."]}}